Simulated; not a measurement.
{"formula": "ScZnSn", "space_group": "P6_3/mmc", "property": "phonon-limited electrical resistivity", "method": {"name": "Harmonic phonons and their coupling to the electrons by linear response in PBEsol, with spin–orbit coupling, and then the Boltzmann equation, whose result our own script scales to the converged plasma energy", "program": "dft", "known_error": "In our tests on 16 heavy metals it gave 0.6 to 1.3 times the measured resistivities, and typically 0.85 times."}, "notes": ["The mesh of phonons stands for a supercell 13 Å wide. The electrons' smearing of 0.4 eV, with which the phonons were calculated, can hide a weak charge-density wave. For the sums over the Fermi surface, the phonons and their coupling were interpolated onto a much denser mesh.", "The resistivity that is given without an axis is the inverse of the conductivity's mean over directions, the mean free path is a mean too, and the plasma energy a root mean square.", "In our tests on 19 superconductors, which were without spin–orbit coupling, λ in PBEsol missed the value inferred from experiment by a factor of 1.4 on average.", "It's in PBEsol since we don't run r²SCAN's linear response with spin–orbit coupling."], "caution": "Some of these results are doubtful; see the notes after them.", "values": {"resistivity_300K_microohm_cm": 23, "resistivity_by_axis_300K_microohm_cm": {"a": 21, "c": 26}, "resistivity_rise_300K_percent_per_K": 0.36, "resistivity_77K_microohm_cm": 3.6, "resistivity_of_8nm_wire_along_best_of_three_axes_300K_microohm_cm": 60, "current_weighted_mean_free_path_300K_nm": 16, "drude_lifetime_300K_fs": 31, "electronic_thermal_conductivity_by_wiedemann_franz_300K_W_per_m_K": 32, "plasma_energy_eV": 2.6, "plasma_energy_by_axis_eV": {"a": 2.6, "c": 2.6}, "root_mean_square_fermi_speed_1e6_m_per_s": 0.51, "states_of_both_spins_at_fermi_level_per_eV_per_atom": 0.2, "electron_phonon_coupling_lambda": 0.13, "transport_electron_phonon_coupling": 0.14, "phonon_energy_below_which_half_of_the_transport_coupling_lies_meV": 18, "phonon_energy_below_which_half_of_the_resistivity_at_77K_lies_meV": 11}, "structure": {"cell": {"a": 4.362, "c": 14.997}, "sites": [["Sc", "2a", 0, 0, 0], ["Sc", "2b", 0, 0, 0.25], ["Zn", "4f", "1/3", "2/3", 0.1631], ["Sn", "4f", "1/3", "2/3", 0.6102]], "relaxed_in": "r²SCAN", "starting_structure": "a calculated one from the Open Quantum Materials Database"}, "ground_state": {"method": "r²SCAN", "program": "dft", "energy_above_hull_meV_per_atom": 0, "magnetic_order": "none"}, "notes_on_the_results": {"notes": ["The values aren't for the structure given, but for the one to which it relaxes again in PBEsol without spin–orbit coupling, where its volume is 3.8% smaller and its cell's proportions change by 4%.", "In μΩ cm, the resistivity is 1207 times the transport coupling, λ_tr, over the square of the plasma energy in eV, times 0.96 for how fully 300 K excites the phonons, and times 1.00 for the rest: the current favours the states that scatter least, and the bands change within kT of the Fermi level. The rise with temperature and the value at 77 K are by Ziman's formula, which at 77 K lay 10 to 80% above the full Boltzmann equation in our tests.", "The wire is a square one along a, the best of three directions at right angles, whose walls scatter every electron diffusely. Wires in other directions may differ: in our two tests on cubic metals, they gave up to 7% more in NiAl, and about twice as much in ReO₃.", "The mean free path isn't scaled to the converged plasma energy, and its convergence with the mesh for the Fermi surface wasn't checked. With an eighth of the points on the mesh for the Fermi surface, the resistivity comes out within 1%, and the wire's differs by under 1%. The full mesh's density of states is within 3% of the converged one. The phonons' own mesh wasn't refined. The phonons were calculated directly at none of the wavevectors that would double the primitive cell, so an instability there could be missed."]}, "run_times": {"this_property": ["PBEsol single point, 2 runs (12 atoms): 10 s (54 k-points) and 18 s (484 k-points) on 4 vCPUs (Intel Xeon).", "PBEsol relaxation (12 atoms, 243 k-points, 6 steps): 27 s on 4 vCPUs (Intel Xeon).", "PBEsol+SOC DFPT electron–phonon coupling with its ground state, Boltzmann resistivity and Eliashberg equations (12 atoms, 243 k-points, 9-point q-mesh, 4,608-point fine k- and q-mesh): 2.6 h on 60 vCPUs (Intel Xeon).", "Together these used 154 vCPU-hours."]}}